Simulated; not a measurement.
{"formula": "Sr2ZnBi2", "space_group": "Ibam", "property": "surface energy and work function", "of": {"face": "(0 1 0)", "termination": "Sr, with Bi at 0.22 Å beneath it as cut"}, "method": {"name": "r²SCAN+rVV10 on a slab", "program": "dft", "known_error": "In our r²SCAN tests, work functions were 0.2 eV too low on average and up to 0.7 (37 faces of 16 crystals), and five elements' mean surface energies within 21% of measurement; compounds' are untested."}, "notes": ["The surface stress is rough: in our test on one face of a metal, it went from 0.8 to 1.9 N/m with the mesh and the thickness.", "The cut breaks 8.3 Sr–Bi (3.40 Å) bonds per nm², for the two new faces together.", "The slab is bare and stoichiometric. A learned potential (PET-OMat) chose its cut and starting positions, from which r²SCAN+rVV10 relaxed it. A reconstruction may have been missed, and no other thickness was tried.", "The values leave out spin–orbit coupling."], "caution": "Some of these results are doubtful; see the notes after them.", "structure": {"cell": {"a": 7, "b": 13.772, "c": 6.87}, "sites": [["Sr", "8j", 0.2066, 0.3654, 0], ["Zn", "4a", 0, 0, 0.25], ["Bi", "8j", 0.2179, 0.1184, 0]], "relaxed_in": "r²SCAN+rVV10", "starting_structure": "a guess, made by putting other elements into another crystal's structure, and relaxing or resizing it with learned potentials", "slab": {"atoms": 20, "thickness_A": 13.8, "surface_cell": {"a": 6.87, "b": 7.0, "gamma": 90.0}}}, "values": {"surface_energy_J_per_m2": 0.47, "work_function_eV": null, "tensile_surface_stress_averaged_over_directions_N_per_m": 0.5, "outer_atoms_move_out_from_slab_middle_A": {"Sr": -0.11}}, "ground_state": {"method": "r²SCAN+rVV10", "program": "dft", "energy_above_hull_meV_per_atom": 0, "magnetic_order": "none"}, "notes_on_the_results": {"notes": ["The crystal has next to no gap, but the slab has one of 0.34 eV, and its Fermi level is taken at the middle of that. So its levels are unreliable, and aren't given as values.", "The remaining notes are on the crystal's structure and ground state.", "The ground state's bands, in r²SCAN+rVV10, touch or overlap only slightly, and that functional can close a real gap.", "Spin–orbit coupling takes the ground state's density of states at the Fermi level from 0.03 to 0.10 per eV per atom."]}, "run_times": {"this_property": ["The learned potential PET-OMat, first guess at the structure, which DFT may not use (10 atoms): 12 s on 4 vCPUs (Intel Xeon).", "The learned potential PET-OMat, screening and relaxations of candidate slabs, 3 runs (at most 112 atoms): from 31 s (1 face) to 2.9 min (14 faces) on 16 vCPUs (AMD EPYC), summing to 4.1 min.", "r²SCAN+rVV10 relaxation in a fixed cell, 3 runs (cell with vacuum, 4 steps): from 48 s (20 atoms, 36 k-points) to 64 s (30 atoms, 30 k-points) on 16 vCPUs (Intel Xeon), summing to 2.8 min.", "r²SCAN+rVV10 single point, 6 runs: from 41 s (20 atoms, 64 k-points, cell with vacuum) to 97 s (30 atoms, 56 k-points, cell with vacuum) on 16 vCPUs (Intel Xeon), summing to 5.7 min.", "r²SCAN+rVV10 single point with band energies, 3 runs (cell with vacuum): from 41 s (20 atoms, 64 k-points, bands at 13 k-points) to 1.9 min (30 atoms, 56 k-points, bands at 20 k-points) on 16 vCPUs (Intel Xeon), summing to 3.5 min.", "Together these used 4.3 vCPU-hours.", "These runs were for 3 cuts of its faces together."]}}